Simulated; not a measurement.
{"formula": "La3InTe2", "space_group": "Immm", "property": "electric field gradients and quadrupole couplings", "method": {"name": "r²SCAN+rVV10", "program": "dft", "known_error": "In our tests on 74 crystals, 83 quadrupole couplings of various elements lay typically 10% from the measured ones, and within 25% four times in five, though small ones can be far off."}, "notes": ["The gradients are for atoms at rest. Vzz is the tensor's principal value of largest size. A coupling is the size of eQVzz/h, for the isotope's tabulated quadrupole moment Q (Stone, IAEA, INDC(NDS)-0833, 2021). A site's number counts its element's sites in the structure's order.", "Spin–orbit coupling is left out, which can move the gradients at and beside In and Te. In our tests it moved some heavy elements' by next to nothing, and Bi's in Bi₂Se₃ by over half."], "caution": "Some of these results are doubtful; see the notes after them.", "structure": {"cell": {"a": 4.497, "b": 6.496, "c": 14.111}, "sites": [["La", "2a", 0, 0, 0], ["La", "4i", 0, 0, 0.3338], ["In", "2d", 0.5, 0, 0.5], ["Te", "4j", 0.5, 0, 0.1677]], "relaxed_in": "r²SCAN+rVV10", "starting_structure": "a calculated one from the Alexandria database"}, "values": {"sites": {"La1": {"Vzz_1e21_V_per_m2": -6.2, "asymmetry": 0.34, "isotope": "139La", "quadrupole_coupling_size_MHz": 30.9, "highest_NQR_line_MHz": 6.54}, "La2": {"Vzz_1e21_V_per_m2": 2.89, "asymmetry": 0.33, "isotope": "139La", "quadrupole_coupling_size_MHz": 14.4, "highest_NQR_line_MHz": 3.04}, "In": {"Vzz_1e21_V_per_m2": 9.09, "asymmetry": 0.46, "Vzz_axis": "along a", "isotope": "115In", "quadrupole_coupling_size_MHz": 170, "highest_NQR_line_MHz": 27.8}, "Te": {"Vzz_1e21_V_per_m2": -1.44, "asymmetry": 0.52}}}, "ground_state": {"method": "r²SCAN+rVV10", "program": "dft", "energy_above_hull_meV_per_atom": 26, "magnetic_order": "none"}, "notes_on_the_results": {"notes": ["By Löwdin's projections, In's p orbital along the axis of Vzz holds 0.76 electrons, and the two across it 0.88 each on average. These counts move charge from anions to cations, so they compare only between sites with like neighbours, and to about 0.03 electron. In our tests an imbalance of under 0.2 electron followed the gradient poorly.", "At La1, La2 and Te, a coarser mesh of k-points may change the gradient by up to a quarter, or by 0.04 × 10²¹ V/m² where it is small."]}, "run_times": {"this_property": ["r²SCAN+rVV10 single point with electric field gradients, 2 runs (6 atoms): 15 s (960 k-points) and 19 s (1,944 k-points) on 16 vCPUs (AMD EPYC).", "r²SCAN+rVV10 single point (6 atoms, 480 k-points): 53 s on 4 vCPUs (AMD EPYC).", "Together these used 13 vCPU-minutes."]}}